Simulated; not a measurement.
{"formula": "C2H5O2N", "space_group": "P2_1", "property": "spin–orbit splittings at the band edges", "method": {"name": "r²SCAN with spin–orbit coupling", "program": "dft", "known_error": "In our tests on 11 semiconductors with no atom heavier than tellurium, r²SCAN's split-off energies were typically 5% under the measured ones (in Carrier and Wei, arXiv:cond-mat/0403409), while its gaps are usually too narrow, and its spin splittings have had only one test against measurement (Sakano et al., arXiv:1205.3005)."}, "notes": ["The bands, and so the gap, were made self-consistent with spin–orbit coupling, with no atom moved.", "Coordinates of k are in the reciprocal axes of the conventional cell.", "The remaining notes are on the crystal's structure and ground state.", "In a crystal of molecules, the gap in r²SCAN+rVV10 was typically 35 to 45% narrower than by G₀W₀ in our tests."], "values": {"r²SCAN_gap_without_the_coupling_eV": 5.66, "r²SCAN_gap_with_the_coupling_eV": 5.66, "valence_top_at": "near k = (0.06, 0, 0.22)", "conduction_bottom_at": "near k = (0, 0.38, 0)", "valence_spin_splitting_meV": 3, "conduction_spin_splitting_meV": 0}, "structure": {"cell": {"a": 5.021, "b": 6.016, "c": 5.384, "beta": 113.94}, "sites": [["C", "2a", 0.1182, 0, 0.2678], ["C", "2a", 0.1442, 0.9826, 0.5589], ["H", "2a", 0.0888, 0.4328, 0.8752], ["H", "2a", 0.128, 0.1765, 0.2236], ["H", "2a", 0.3481, 0.7168, 0.2591], ["H", "2a", 0.3559, 0.912, 0.0372], ["H", "2a", 0.4388, 0.44, 0.6267], ["O", "2a", 0.0824, 0.5155, 0.4015], ["O", "2a", 0.3937, 0.9457, 0.7419], ["N", "2a", 0.3594, 0.8849, 0.232]], "relaxed_in": "r²SCAN+rVV10", "starting_structure": "a measured one from the Crystallography Open Database"}, "ground_state": {"method": "r²SCAN+rVV10", "program": "dft", "energy_above_hull_meV_per_atom": 91, "magnetic_order": "none"}, "notes_on_the_results": {"notes": ["Without the coupling, neither edge is a threefold level that lies clear of the other bands, so no split-off energy is given.", "Spins at the valence edge: the band's two branches lie 3.4 meV apart. The edge is a valley away from the k-points at which time reversal makes them meet, so it has no linear coefficient.", "Spins at the conduction edge: the band's two branches lie within 1 meV of each other. The edge lies 0.131 Å⁻¹ from the zone-boundary point k = (0, 0.5, 0), where time reversal makes them meet, and 18 meV lower than the band there. That is more than the splitting, so the edge has been moved by something else, and no linear coefficient describes it.", "The remaining notes are on the crystal's structure and ground state.", "Its volume ends 6% smaller than in the measured structure from which it began. The calculation leaves out thermal and zero-point expansion."]}, "run_times": {"this_property": ["r²SCAN single point (20 atoms, 60 k-points): 9 s on 4 vCPUs (AMD EPYC).", "r²SCAN single point (20 atoms, 252 k-points): 9 s on 16 vCPUs (AMD EPYC).", "r²SCAN single point with band energies (20 atoms, 60 k-points, bands at 122 k-points): 13 s on 16 vCPUs (AMD EPYC).", "r²SCAN single point with band energies, 2 runs (20 atoms, 60 k-points): 9 s (bands at 10 k-points) and 11 s (bands at 37 k-points) on 4 vCPUs (AMD EPYC).", "r²SCAN+SOC single point with band energies (20 atoms, 60 k-points, with a search for the band edges over many further k-points): 21 s on 16 vCPUs (AMD EPYC).", "Together these used 13 vCPU-minutes."]}}